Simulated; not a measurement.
{"formula": "La2YbH8", "space_group": "Immm", "property": "plasma frequency and Fermi velocity", "method": {"name": "r²SCAN", "program": "The DFT code and BoltzTraP2 26.3.1", "known_error": "In our tests on 28 metals, its plasma frequencies missed the measured ones by 13% in the median and were mostly too high, most of all in the magnets Fe and FeSn, at 1.7 and 2.6 times the measured."}, "notes": ["BoltzTraP2 interpolated the bands from 711 irreducible k-points. The sums over the Fermi surface are at 300 K, without spin–orbit coupling. The plasma frequency is Drude's, unscreened. All electrons are taken to have one mean free path λ, which isn't calculated. Correlations that make electrons heavier are left out.", "These are the figures of the magnetic order that is given, and can change much with that order.", "The remaining notes are on the crystal's structure and ground state.", "r²SCAN binds trivalent Yb too weakly, by about 0.6 eV for each Yb atom beyond its usual error, and divalent YbCl₂ by 0.4, in our tests against measurement."], "caution": "Some of these results are doubtful; see the notes after them.", "structure": {"cell": {"a": 3.975, "b": 5.31, "c": 11.826}, "sites": [["La", "4i", 0, 0, 0.3262], ["Yb", "2a", 0, 0, 0], ["H", "4h", 0, 0.2455, 0.5], ["H", "4j", 0.5, 0, 0.1869], ["H", "8l", 0, 0.2598, 0.147]], "relaxed_in": "r²SCAN", "starting_structure": "a guess, made by putting other elements into another crystal's structure, and relaxing or resizing it with learned potentials"}, "values": {"plasma_frequency_eV": 1.11, "rms_fermi_velocity_1e5_m_per_s": 1.18, "resistivity_times_mean_free_path_1e-16_ohm_m2": 80.4, "lowest_plasma_frequency_eV": 0.98, "highest_plasma_frequency_eV": 1.26, "resistivity_times_mean_free_path_along_best_axis_1e-16_ohm_m2": 60.0, "resistivity_times_mean_free_path_along_worst_axis_1e-16_ohm_m2": 98.6, "spin_polarisation_of_current_percent": 2}, "ground_state": {"method": "r²SCAN", "program": "dft", "energy_above_hull_meV_per_atom": 0, "magnetic_order": "ferromagnetic", "kind_of_order_is_decided_in_this_method": false}, "notes_on_the_results": {"notes": ["The plasma frequency is 1.26 eV along a, 1.07 along c and 0.98 along b, with a root mean square of 1.11.", "The resistivity times λ is 60.0 × 10⁻¹⁶ Ω m² along a, 95.2 along b and 98.6 along c, with a harmonic mean of 80.4.", "The mean plasma frequency is 0.79 eV for the majority spin and 0.78 eV for the minority spin, which add in squares. In these sums the two spins have 0.04 and 0.34 states per eV and atom, with root-mean-square velocities of 2.61 and 0.87 × 10⁵ m/s. With one relaxation time, the current's spin polarisation is 2%, in favour of the majority spin.", "r²SCAN puts ytterbium's filled 4f states too high, so the real crystal may be a semiconductor, with no Fermi surface.", "The remaining notes are on the crystal's structure and ground state.", "The magnetic order is undecided, since the lowest states are too close to rank with confidence. DFT often gives a metal weak moments that the real one lacks, so this one's may not be real.", "r²SCAN puts ytterbium's filled 4f states too high, which often closes a gap, and then makes its magnetic order unreliable. In that functional the crystal's electrons nearly fill whole bands, so the real one may well be a semiconductor.", "Spin–orbit coupling takes the ground state's density of states at the Fermi level from 0.35 to 0.63 per eV per atom. So large a change may come from a sharp peak, and is then unreliable.", "Its moment on Yb probably comes from its 4f states lying too high, since divalent Yb has none."]}, "run_times": {"this_property": ["r²SCAN single point with band energies, 5 runs (11 atoms, 960 k-points, spin-polarised): from 8 s (bands at 110 k-points) to 26 s (bands at 320 k-points) on 16 vCPUs, summing to 77 s.", "BoltzTraP2, band interpolation and Boltzmann transport, 3 runs (11 atoms, 16 bands): from 11 s (308 irreducible k-points) to 14 s (711 irreducible k-points) on 4 vCPUs (AMD EPYC), summing to 37 s.", "Together these used 23 vCPU-minutes."]}}